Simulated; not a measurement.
{"formula": "TlGdSe2", "space_group": "R-3m", "property": "band gap and magnetic moments under pressure", "method": {"name": "r²SCAN+rVV10, from cells of slightly less and more volume with the shape and atoms relaxed, at 0 K", "program": "dft", "known_error": "In our tests of r²SCAN on nine mostly stiff crystals without moments, the gap's dE/d ln V was on average 1.0 eV from the measured one and its dE/dP 7 meV per GPa, though a soft crystal's error per GPa can be many times that, and those tests say nothing of a magnet's slopes."}, "notes": ["The slopes leave out spin–orbit coupling, which can change them.", "The remaining notes are on the crystal's structure and ground state.", "The gap in r²SCAN+rVV10 is typically 20 to 30% too narrow, by our tests.", "r²SCAN+rVV10 can choose the wrong magnetic order, or give one to a crystal that really has none."], "caution": "The crystal's structure or ground state is in some doubt; see the notes after the results.", "structure": {"cell": {"a": 4.182, "c": 23.038}, "sites": [["Tl", "3a", 0, 0, 0], ["Gd", "3b", 0, 0, 0.5], ["Se", "6c", 0, 0, 0.236]], "relaxed_in": "r²SCAN+rVV10", "starting_structure": "a calculated one from the Materials Project"}, "values": {"gap_slope_with_pressure_meV_per_GPa": -71.8, "gap_slope_with_log_volume_eV": 3.22, "least_direct_gap_slope_with_log_volume_eV": 4.7, "log_moment_slope_with_log_volume": 0.0, "hydrostatic_bulk_modulus_GPa": 44.8}, "ground_state": {"method": "r²SCAN+rVV10", "program": "dft", "energy_above_hull_meV_per_atom": 0, "band_gap_eV": 1.46, "band_gap_with_spin_orbit_eV": 1.4, "magnetic_order": "antiferromagnetic"}, "notes_on_the_results": {"notes": ["With 2% less and more volume (steps of 0.02 in ln V), and the shape and atoms relaxed, in the same magnetic order, the pressure changes by +0.94 and −0.86 GPa, which is a bulk modulus of 44.8 GPa. Each 1% of volume changes a by 0.34% and c by 0.32%.", "The r²SCAN+rVV10 gap changes by −69 meV when squeezed and by +60 meV when stretched, so dE/d ln V is 3.22 eV and dE/dP is −71.8 meV per GPa.", "The least direct gap changes by −96 meV when squeezed and by +92 meV when stretched, so its dE/d ln V is 4.70 eV and its dE/dP is −104.9 meV per GPa.", "The integral of the spin density's size, which is 1.79 μB per atom, changes by 0.00% when squeezed and by 0.00% when stretched, so d ln m/d ln V is 0.00.", "The remaining notes are on the crystal's structure and ground state.", "In rougher runs, whose k-points may differ, another magnetic order lies only 0.5 meV per Gd above the one that is given, and has a gap in r²SCAN+rVV10 that is about 0.5 eV wider."]}, "run_times": {"this_property": ["r²SCAN+rVV10 relaxation in a fixed cell, 7 runs (8 atoms, 200 k-points, spin-polarised): from 15 s (1 step) to 22 s (3 steps) on 16 vCPUs (AMD EPYC), summing to 2.2 min.", "r²SCAN+rVV10 single point with band energies, 3 runs (8 atoms, 200 k-points, bands at 31 k-points, spin-polarised): 12 to 14 s each on 16 vCPUs (AMD EPYC), summing to 39 s.", "Together these used 46 vCPU-minutes."]}}